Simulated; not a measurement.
{"formula": "CoRhZnSn", "space_group": "F-43m", "property": "Bader charges", "method": {"name": "r²SCAN, with Bader's analysis of the density", "program": "our DFT code", "known_error": "In our tests on over 100 crystals, our DFT code's and VASP's mean charges of an element differed by 0.01 e in the median, and by about 0.3 e at most, in perchlorates, where our DFT code's match a calculation with all the electrons."}, "notes": ["A Bader charge is not an oxidation state: in a salt it's usually smaller, and in an alloy it also counts how the atoms share the space.", "Our own script averages the atoms' charges, and gives any maximum of the density on a bond between two like atoms of a non-metal or metalloid to those atoms.", "Electrons between the atoms, as in an electride, count as an atom's unless the density has a maximum there.", "The values leave out spin–orbit coupling.", "The remaining notes are on the crystal's structure and ground state.", "r²SCAN puts the magnetic metals Cr, Fe and Co too low in energy beside many of their compounds, so one that has been made can seem unstable, most of all where that element is among its competing phases.", "r²SCAN can give a metal moments that are too large, or that the real one lacks, and can choose the wrong order."], "values": {"mean_charges_e": {"Co": -0.03, "Rh": -0.87, "Zn": 0.39, "Sn": 0.51}, "mean_basin_volumes_Å3": {"Co": 12.6, "Rh": 17.6, "Zn": 11.5, "Sn": 15.9}}, "structure": {"cell": {"a": 6.13}, "sites": [["Co", "4a", 0, 0, 0], ["Rh", "4b", 0.5, 0.5, 0.5], ["Zn", "4c", 0.25, 0.25, 0.25], ["Sn", "4d", 0.75, 0.75, 0.75]], "relaxed_in": "r²SCAN", "starting_structure": "a calculated one from the Open Quantum Materials Database"}, "ground_state": {"method": "r²SCAN", "program": "our DFT code", "energy_above_hull_meV_per_atom": 93, "magnetic_order": "antiferromagnetic"}, "run_times": {"this_property": ["Our DFT code, r²SCAN single point with Bader charges (8 atoms, 768 k-points, spin-polarised): 2.1 min on 4 vCPUs (AMD EPYC)."]}}